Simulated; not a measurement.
{"formula": "Ba4NpS6", "space_group": "R-3c", "property": "magnetic ground state among collinear orders", "method": {"name": "r²SCAN+rVV10", "program": "dft", "known_error": "On compounds of Ce, Yb and the actinides in our tests, it told rightly whether a magnet has a net moment or is an antiferromagnet in 29 of 41, and gave moments to 30 of 43 that have no magnetic order."}, "notes": ["The moments are spins alone, and a site's is that within a sphere whose radius is about 0.4 of its atom's shortest bond.", "The values with spin–orbit coupling rest on a further run, with no atom moved and the spins started along c. All the others leave it out. A small change in an actinide's spin doesn't show that the coupling matters little.", "A partly filled 5f shell has several states in r²SCAN, and a calculation can end in one that is up to 0.1 eV per atom above the lowest, with another gap and another ranking of the magnetic orders.", "The moments on neptunium are the spins alone, without the orbital moment, which opposes the spin and is usually as large or larger. The real moments on neptunium, and their order, may be quite different, or they may vanish.", "r²SCAN puts the filled 5f levels of neptunium too high and the empty ones too low, so the real gap may be much wider than r²SCAN's."], "caution": "Some of these results are doubtful; see the notes after them.", "values": {"magnetic_order": "ferromagnetic", "kind_of_order_is_decided_in_this_method": false, "net_moment_μB_per_formula_unit": 3.0, "magnetisation_T": 0.11, "site_moments_μB": {"Np": 2.93}, "with_spin_orbit": {"sizes_of_spin_moments_μB": {"Np": 2.77}, "net_spin_moment_μB_per_formula_unit": 2.87}, "without_it_on_the_same_k_points": {"sizes_of_spin_moments_μB": {"Np": 2.93}, "net_spin_moment_μB_per_formula_unit": 3.0}, "list_of_orders": [{"order": "spins opposed in 1/3 of the Np–Np pairs at 7.48 Å", "energy_meV_per_magnetic_atom": -106}, {"order": "spins opposed in half of the Np–Np pairs at 7.48 Å", "energy_meV_per_magnetic_atom": -106}, {"order": "spins opposed in 2/3 of the Np–Np pairs at 7.48 Å", "energy_meV_per_magnetic_atom": -106}, {"order": "spins opposed in all of the Np–Np pairs at 7.48 Å", "energy_meV_per_magnetic_atom": -106}, {"order": "parallel spins", "energy_meV_per_magnetic_atom": 0}]}, "structure": {"cell": {"a": 12.196, "c": 15.15}, "sites": [["Ba", "6a", 0, 0, 0.25], ["Ba", "18e", 0.3714, 0, 0.25], ["Np", "6b", 0, 0, 0], ["S", "36f", 0.0274, 0.1923, 0.3964]], "relaxed_in": "r²SCAN+rVV10", "starting_structure": "a guess, made by putting other elements into another crystal's structure, and relaxing or resizing it with learned potentials"}, "ground_state": {"method": "r²SCAN+rVV10", "program": "dft", "energy_above_hull_meV_per_atom": 0}, "notes_on_the_results": {"notes": ["By their coarse meshes of k-points, the list's energies can be several meV off.", "The magnetic order is undecided, since the lowest states are too close to rank with confidence. One of them has opposed spins and no net moment, and the values are for another.", "No state is clearly lower than this one, of those found from six collinear starts. The list's distances and energies, per Np, are from rougher runs with fewer k-points, on the structure relaxed from parallel spins. With the full k-points, and relaxed only where that promised a gain, the best other state lies 0.2 meV per Np lower. That is so slight that parallel spins are shown by convention. The list leaves out the state without moments, which lies at +1987.", "Started afresh as the opposed orders were, parallel spins lie at −106 meV per Np too, with another filling of the orbitals. So the differences from parallel spins in the list aren't couplings of the spins, and the order is in doubt."]}}